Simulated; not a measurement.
{"formula": "Hg2SnSe4", "space_group": "I-4", "property": "orbital make-up of the electronic states", "method": {"name": "r²SCAN+rVV10, with Löwdin's projections of the states", "program": "our DFT code", "known_error": "In our tests on 61 crystals, our DFT code and VASP agreed within 0.05 eV on a centre and 1 point on a share nine times in ten, but another choice of orbitals often changes a share by 10 to 60% of itself, and typically moves a centre by 0.1 eV, or by 0.3 for an early metal's d and 0.7 for a metal's p."}, "notes": ["Our DFT code projects the states on free atoms' orbitals, made orthogonal by Löwdin's method, and our own script averages over energy, so counts and shares are approximate.", "A shell's centre is the mean energy of the middle 80% of its filled states, over all its element's atoms, and its marks are the means around their 10% and 90% points. Its count includes its share of the bonds, so a formally empty shell has one too.", "Energies are from the valence-band top, and states are counted down to −17 eV. A shell may have gaps between its marks, so its centre is a mean and needn't be a level. Weight in a distant band can pull a mark far out, and the centre too.", "The shares of the highest filled and the lowest empty state are means over any states that are degenerate with them. Those within 0.3 eV can differ, since a flatter band nearby can outweigh that state.", "These states are calculated without spin–orbit coupling, which would split Hg 5d, Se 4p and Sn 5p.", "The remaining notes are on the crystal's structure and ground state.", "Without spin–orbit coupling, a narrow gap in r²SCAN+rVV10 of a compound of Sb, Te, Hg or Tl can be too wide as well as too narrow.", "With spin–orbit coupling a gap in r²SCAN+rVV10 is usually too narrow, so it needn't be nearer the real one than the gap without."], "caution": "Some of these results are doubtful; see the notes after them.", "values": {"filled_shells": {"Hg 5d": {"electrons_per_atom": 10.0, "centre_eV": -6.46, "lower_mark_eV": -6.9, "upper_mark_eV": -5.3}, "Sn 5s": {"electrons_per_atom": 1.3, "centre_eV": -8.07, "lower_mark_eV": -13.5, "upper_mark_eV": -5.2}, "Sn 5p": {"electrons_per_atom": 2.1, "centre_eV": null, "lower_mark_eV": null, "upper_mark_eV": -1.9}, "Se 4p": {"electrons_per_atom": 4.7, "centre_eV": -2.35, "lower_mark_eV": -5.8, "upper_mark_eV": -0.6}}, "shares_within_0.3_eV_of_the_valence_band_top_percent": {"Se 4p": 89, "Hg 5d": 6, "Sn 5p": 1, "the rest": 4}, "shares_within_0.3_eV_of_the_conduction_band_bottom_percent": {"Se 4p": 44, "Sn 5s": 13, "Hg 5d": 1, "the rest": 41}, "shares_of_the_highest_filled_state_percent": {"Se 4p": 91, "Hg 5d": 6, "Sn 5p": 1, "the rest": 3}, "shares_of_the_lowest_empty_state_percent": {"Se 4p": 37, "Sn 5s": 15, "the rest": 47}}, "structure": {"cell": {"a": 5.821, "c": 11.62}, "sites": [["Hg", "2a", 0, 0, 0], ["Hg", "2c", 0, 0.5, 0.25], ["Sn", "2b", 0, 0, 0.5], ["Se", "8g", 0.2069, 0.2734, 0.637]], "relaxed_in": "r²SCAN+rVV10", "starting_structure": "a measured one from the Crystallography Open Database"}, "ground_state": {"method": "r²SCAN+rVV10", "program": "our DFT code", "energy_above_hull_meV_per_atom": 12, "magnetic_order": "none"}, "notes_on_the_results": {"notes": ["Part of Sn 5p lies far down, among the s bands, which pull its lower mark down to −12.9 eV, and can pull its centre too, which comes out at −5.15 eV, so neither is given as a value.", "At the conduction-band bottom the band is so light that few k-points lie near it, so the shares within 0.3 eV of it may be off by 10 points.", "The rest of the states lies in shells that aren't named, such as most elements' outer s, or in no orbital, as between the atoms. At the conduction-band bottom it is so large that the named shells are a poor description. Most metals' empty p shells aren't projected on, so their neighbours' counts and shares take in part of that weight."]}, "run_times": {"this_property": ["Our DFT code, r²SCAN+rVV10 single point with density of states (7 atoms, 6×6×6 k-mesh, 11×11×11 k-mesh for the density of states): 31 s on 16 vCPUs (AMD EPYC)."]}}